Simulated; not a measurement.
{"formula": "KLiWS4", "space_group": "P2_1/m", "property": "spin–orbit splittings at the band edges", "method": {"name": "r²SCAN with spin–orbit coupling", "program": "dft", "known_error": "In our tests on 11 semiconductors with no atom heavier than tellurium, r²SCAN's split-off energies were typically 5% under the measured ones (in Carrier and Wei, arXiv:cond-mat/0403409), while its gaps are usually too narrow, and its spin splittings have had only one test against measurement (Sakano et al., arXiv:1205.3005)."}, "notes": ["The bands, and so the gap, were made self-consistent with spin–orbit coupling, with no atom moved.", "The crystal has an inversion, which with time reversal keeps every level twofold, so no band's spins are split.", "Coordinates of k are in the reciprocal axes of the conventional cell.", "The remaining notes are on the crystal's structure and ground state.", "The gap in r²SCAN+rVV10 is typically 20 to 30% too narrow, by our tests."], "values": {"r²SCAN_gap_without_the_coupling_eV": 1.83, "r²SCAN_gap_with_the_coupling_eV": 1.83, "valence_top_at": "zone-boundary point k = (0.5, 0, −0.5)", "conduction_bottom_at": "Γ", "valence_spin_splitting_meV": 0, "valence_spin_splitting_coefficient_α_eV_Å": 0, "conduction_spin_splitting_meV": 0, "conduction_spin_splitting_coefficient_α_eV_Å": 0}, "structure": {"cell": {"a": 6.048, "b": 7.052, "c": 8.661, "beta": 106.62}, "sites": [["K", "2e", 0.2391, 0.25, 0.4115], ["Li", "2e", 0.2159, 0.25, 0.8704], ["W", "2e", 0.6912, 0.25, 0.806], ["S", "2e", 0.8716, 0.25, 0.6175], ["S", "2e", 0.9458, 0.25, 0.0422], ["S", "4f", 0.4647, 0.0026, 0.7797]], "relaxed_in": "r²SCAN+rVV10", "starting_structure": "a calculated one from the Alexandria database"}, "ground_state": {"method": "r²SCAN+rVV10", "program": "dft", "energy_above_hull_meV_per_atom": 65, "magnetic_order": "none"}, "notes_on_the_results": {"notes": ["Without the coupling, neither edge is a threefold level that lies clear of the other bands, so no split-off energy is given."]}, "run_times": {"this_property": ["r²SCAN single point (14 atoms, 24 k-points): 16 s on 4 vCPUs (Intel Xeon).", "r²SCAN single point (14 atoms, 120 k-points): 10 s on 16 vCPUs (Intel Xeon).", "r²SCAN single point with band energies (14 atoms, 24 k-points, bands at 87 k-points): 13 s on 16 vCPUs (Intel Xeon).", "r²SCAN single point with band energies (14 atoms, 24 k-points, bands at 10 k-points): 12 s on 4 vCPUs (Intel Xeon).", "r²SCAN+SOC single point with band energies (14 atoms, 24 k-points, with a search for the band edges over many further k-points): 11 s on 16 vCPUs (Intel Xeon).", "Together these used 11 vCPU-minutes."]}}